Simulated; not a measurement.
{"formula": "CsRe(PO4)2", "space_group": "P-3", "property": "Bader charges", "method": {"name": "r²SCAN, with Bader's analysis of the density", "program": "our DFT code", "known_error": "In our tests on over 100 crystals, our DFT code's and VASP's mean charges of an element differed by 0.01 e in the median, and by about 0.3 e at most, in perchlorates, where our DFT code's match a calculation with all the electrons."}, "notes": ["Sites are numbered by element in the order of the structure's list, and are given only where an element's atoms differ by 0.05 e or more.", "A Bader charge is not an oxidation state: in a salt it's usually smaller, and in an alloy it also counts how the atoms share the space.", "Our own script averages the atoms' charges, and gives any maximum of the density on a bond between two like atoms of a non-metal or metalloid to those atoms.", "The values leave out spin–orbit coupling.", "The remaining notes are on the crystal's structure and ground state.", "The magnetic orders were compared without spin–orbit coupling, which is strong on Re, and can change which is lowest.", "r²SCAN can choose the wrong magnetic order, or give one to a crystal that really has none."], "caution": "The crystal's structure or ground state is in some doubt; see the notes after the results.", "values": {"mean_charges_e": {"Cs": 0.93, "Re": 2.74, "P": 3.87, "O": -1.43}, "charges_of_unlike_sites_e": {"O1": -1.54, "O2": -1.39}, "mean_basin_volumes_Å3": {"Cs": 37.5, "Re": 10.1, "P": 2.9, "O": 16.0}}, "structure": {"cell": {"a": 4.88, "c": 9.211}, "sites": [["Cs", "1a", 0, 0, 0], ["Re", "1b", 0, 0, 0.5], ["P", "2d", "1/3", "2/3", 0.3122], ["O", "2d", "1/3", "2/3", 0.1514], ["O", "6g", 0.0632, 0.3492, 0.3754]], "relaxed_in": "r²SCAN", "starting_structure": "a calculated one, made by putting other elements into a structure from the Materials Project or the Crystallography Open Database and relaxing it with the learned potential PET-OMat"}, "ground_state": {"method": "r²SCAN", "program": "our DFT code", "energy_above_hull_meV_per_atom": 20, "magnetic_order": "antiferromagnetic", "kind_of_order_is_decided_in_this_method": false}, "notes_on_the_results": {"notes": ["The basins leave out 5% of the cell, where the density is under 0.001 electrons per bohr³.", "The remaining notes are on the crystal's structure and ground state.", "The magnetic order is undecided, since the lowest states are too close to rank with confidence.", "The gap depends on the order: in r²SCAN and on the same k-points, another state, with a net moment of 2.0 μB per formula unit, has no gap.", "Without a U, the gap in r²SCAN of a compound with moments on an open d shell can be several times too narrow."]}, "run_times": {"this_property": ["Our DFT code, r²SCAN single point with Bader charges (24 atoms, 288 k-points, spin-polarised): 2.0 min on 16 vCPUs (Intel Xeon)."]}}